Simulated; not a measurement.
{"guest": "Sc", "face": "tetragonal MoSi₂(112)", "about": "Sc in place of Mo, from the face inwards. That bears on whether it gathers at the face of a growing film of MoSi2, or is buried in it. The face was cut from the crystal with a = 3.22, c = 7.87 Å, with Si outermost. Its outer atoms shift off their symmetric places, in patterns that lie within 0.02 eV a cell of one another.", "method": "Plane-wave PAW DFT in VASP 6.6.1, with its usual datasets at 450 eV. rev-vdW-DF2 made the structures, from the proposals of the learned potential PET-MAD. RPBE, BEEF-vdW and r²SCAN+rVV10 are single points on those, with all lengths scaled to each one's own lattice. The face is an ideal one, in a small cell with no other defect, and energies are electronic unless they say otherwise. The slab is Mo20Si48, 10.3 Å thick with its lowest 20 atoms held, in a cell of 0.83 nm² by 24 Å. Its k-mesh is 3×2 shifted for structures and 4×4 shifted for energies, which are extrapolated from a Gaussian smearing of 0.2 eV, and have a dipole correction. The slab's runs have no spin, and each state was tested for a magnet from one start in rev-vdW-DF2. As the clean slab relaxed, an atom moved by 0.34 Å from the ideal cut. Against rev-vdW-DF2's, lengths are +0.5% in RPBE, +0.0% in BEEF-vdW, -0.5% in r²SCAN+rVV10. The guest is counted from solid Sc, and the atom that it replaces from solid Mo, which needn't be in equilibrium with this compound.", "search": "One Mo atom was replaced in each of 3 of its planes. At each site, PET-MAD relaxed 32 starts up to 1.5 Å off the site, and DFT the lowest one or two that stayed within 2.4 Å of it and left the other atoms on theirs. Any structure in which whole planes of the film had slid was set aside, even if lower, since these values are for the unfaulted film. The guest may be lower between the atoms, on top of the face, or where a neighbour has filled the site, none of which is sought here, and nor is any barrier.", "known_errors": ["Our check against measurements, mostly quoted ones, had only lone atoms in pure metals, with no halogen and only two on a lattice site. It added the interstitials' zero-point energies. For the deepest H's energy against the enthalpy of solution in the bulk, in 14 cases (H), rev-vdW-DF2 was off by a mean 0.11 eV (24% of their mean size), and by 21% in the changes between them, which met our mark. The first figure is 42% in RPBE, 52% in BEEF-vdW and 23% in r²SCAN+rVV10. For the face's state against the deepest, beside the enthalpy of segregation, in 15 cases (C, S, Si and H), rev-vdW-DF2 was off by a mean 0.29 eV (23% of their mean size), and by 56% in the changes between them, which missed our mark. The first figure is 25% in RPBE, 25% in BEEF-vdW and 30% in r²SCAN+rVV10. Those on a lattice site were off by 0.70 eV (50%) and 0.75 eV (79%), against measurements that we had marked beforehand as weak.", "In random samples, the differences between a case's states and tops moved by a mean 0.01 eV (1% of their mean size) and at most 0.10 eV, in 174 cases, with two more k-points each way in rev-vdW-DF2. Lone atoms' formation energies then moved by a mean 0.01 eV (1% of their mean size) and at most 0.14 eV, in 171 cases. The Bader charges' grid wasn't tested.", "Our DFT code, a second code with its own datasets, differed on the energies between states and tops by a mean 0.02 eV (1% of their mean size) and at most 0.14 eV, in 122 cases, and in r²SCAN+rVV10 by a mean 0.02 eV (1% of their mean size) and at most 0.15 eV, in 122 cases. It didn't repeat the formation energies.", "On lattice sites, a larger slab moved those differences in rev-vdW-DF2 by a mean 0.11 eV (13% of their mean size) and at most 0.53 eV, in 18 cases, and the formation energies by a mean 0.09 eV (5% of their mean size) and at most 0.59 eV, in 20 cases.", "Between the atoms, a larger slab moved those differences in rev-vdW-DF2 by a mean 0.08 eV (4% of their mean size) and at most 0.37 eV, in 9 cases, and the formation energies by a mean 0.05 eV (4% of their mean size) and at most 0.20 eV, in 9 cases.", "With three times the starts, on the same potential, 1 of 119 states and 1 of 15 tops were new or over 0.05 eV lower."], "sites": [{"site_under_the_outermost_atoms_Å": 1.1, "the_guest_lies": "in the site", "formation_energy_eV": {"rev-vdW-DF2": 0.39, "RPBE": 0.61, "BEEF-vdW": 0.56, "r²SCAN+rVV10": 0.67, "range": "0.28 eV, 50% of their mean size", "signs": "agree"}, "energy_over_that_at_5.0_Å_eV": {"rev-vdW-DF2": -0.88, "RPBE": -0.89, "BEEF-vdW": -0.9, "r²SCAN+rVV10": -1.05, "range": "0.17 eV, 18% of their mean size", "signs": "agree"}, "in_rev-vdW-DF2": {"move_off_the_site_Å": 0.46, "height_over_the_clean_face's_outermost_atoms_Å": -0.69, "nearest_neighbours_Å": {"Si": [2.64, 2.66, 2.66, 2.69, 2.74, 2.74, 2.8, 2.83, 2.97]}, "bader_charge_e": 1.3, "largest_move_of_a_film_atom_Å": 0.48, "it_and_its_neighbours_Å": "Sc 0.00 0.00 -0.69; Si -0.03 -2.53 0.07; Si 2.37 -1.17 -0.39; Si -2.37 -1.17 -0.40; Si -0.08 2.50 0.31; Si 2.31 1.11 -1.65; Si -2.32 1.11 -1.63; Si -0.02 2.24 -2.38; Si -0.01 -2.25 -2.41; Si -0.01 -0.02 -3.66"}}, {"site_under_the_outermost_atoms_Å": 3.1, "the_guest_lies": "in the site", "formation_energy_eV": {"rev-vdW-DF2": 0.55, "RPBE": 0.75, "BEEF-vdW": 0.72, "r²SCAN+rVV10": 0.85, "range": "0.30 eV, 42% of their mean size", "signs": "agree"}, "energy_over_that_at_5.0_Å_eV": {"rev-vdW-DF2": -0.72, "RPBE": -0.75, "BEEF-vdW": -0.75, "r²SCAN+rVV10": -0.87, "range": "0.15 eV, 19% of their mean size", "signs": "agree"}, "in_rev-vdW-DF2": {"move_off_the_site_Å": 0.3, "height_over_the_clean_face's_outermost_atoms_Å": -2.77, "nearest_neighbours_Å": {"Si": [2.65, 2.69, 2.73, 2.73, 2.77, 2.79, 2.79, 2.81, 2.89, 3.07, 3.18, 3.18], "Mo": [3.01, 3.02]}, "bader_charge_e": 1.29, "largest_move_of_a_film_atom_Å": 1.01, "it_and_its_neighbours_Å": "Sc 0.00 0.00 -2.77; Si 0.00 -2.46 -1.78; Si 0.00 2.40 -1.56; Si -2.29 1.16 -3.71; Si 2.29 1.16 -3.71; Si 0.00 -2.25 -4.38; Si 2.50 -1.19 -2.47; Si -2.50 -1.19 -2.47; Si 0.00 2.32 -4.35; Si 0.00 0.02 -5.66; Mo 2.28 1.13 -1.16; Mo -2.28 1.13 -1.16; Si 0.00 0.66 0.22; Si -1.52 -1.19 -0.24; Si 1.51 -1.18 -0.24"}}, {"site_under_the_outermost_atoms_Å": 5.0, "the_guest_lies": "in the site", "formation_energy_eV": {"rev-vdW-DF2": 1.27, "RPBE": 1.5, "BEEF-vdW": 1.46, "r²SCAN+rVV10": 1.73, "range": "0.46 eV, 31% of their mean size", "signs": "agree"}, "in_rev-vdW-DF2": {"move_off_the_site_Å": 0.05, "height_over_the_clean_face's_outermost_atoms_Å": -5.0, "nearest_neighbours_Å": {"Si": [2.65, 2.65, 2.68, 2.68, 2.69, 2.69, 2.69, 2.69, 2.7, 2.7], "Mo": [3.17, 3.18, 3.2, 3.2]}, "bader_charge_e": 1.24, "largest_move_of_a_film_atom_Å": 0.14, "it_and_its_neighbours_Å": "Sc 0.00 0.00 -5.00; Si 0.00 0.02 -7.64; Si 0.00 -0.03 -2.35; Si 0.00 -2.31 -3.63; Si 0.00 2.31 -3.62; Si -2.33 -1.14 -4.31; Si 2.33 -1.15 -4.31; Si 2.33 1.15 -5.68; Si -2.33 1.16 -5.68; Si 0.00 -2.30 -6.41; Si 0.00 2.31 -6.39; Mo 2.25 1.12 -3.07; Mo -2.26 1.13 -3.07; Mo -2.26 -1.12 -6.96; Mo 2.26 -1.12 -6.96"}}], "run_times": ["rev-vdW-DF2 single points on a crystal at several volumes in VASP, 3 runs (1 to 3 atoms): 353 to 444 s each on 16 vCPUs (AMD EPYC).", "RPBE single points on a crystal at several volumes in VASP, 3 runs (1 to 3 atoms): 25 to 72 s each on 16 vCPUs (AMD EPYC).", "BEEF-vdW single points on a crystal at several volumes in VASP, 3 runs (1 to 3 atoms): 420 to 589 s each on 16 vCPUs (AMD EPYC).", "r²SCAN+rVV10 single points on a crystal at several volumes in VASP, 3 runs (1 to 3 atoms): 94 to 568 s each on 16 vCPUs (AMD EPYC).", "a search with the learned potential PET-MAD, 4 runs (68 atoms): 72 to 94 s each on 16 vCPUs (AMD EPYC).", "rev-vdW-DF2 relaxation of a slab in VASP, with the learned potential PET-MAD choosing the steps, 7 runs (68 atoms): 602 to 1,798 s each on 16 vCPUs (AMD EPYC, Intel Xeon).", "rev-vdW-DF2 single point on a slab in VASP, with Bader's charges by critic2, 4 runs (68 atoms): 478 to 632 s each on 16 vCPUs (AMD EPYC, Intel Xeon).", "RPBE, BEEF-vdW and r²SCAN+rVV10 single points on a slab in VASP, 4 runs (68 atoms): 2,066 to 7,063 s each on 16 vCPUs (AMD EPYC, Intel Xeon).", "rev-vdW-DF2 test for spin in VASP, 4 runs (68 atoms): 1,033 to 1,508 s each on 16 vCPUs (AMD EPYC)."]}